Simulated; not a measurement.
{"conductor": "CuAl2 (θ phase)", "boundary": "(112)[1-10] symmetric tilt boundary", "disorientation_deg": 59, "guest": "Cl in place of Cu", "series": ["The resistance that guests add to the (112)[1-10] symmetric tilt boundary of CuAl2 (θ phase)", "The resistance that Cl adds to conductors' grain boundaries"], "method": "Landauer transmission at zero bias between two semi-infinite perfect crystals, from plane-wave PAW DFT in our DFT code, in r²SCAN, PBEsol and LAK (the meta-GGA of Lebeda, Aschebrock and Kümmel), all on one structure. The junction's potential comes from a slab of 275 atoms, with about 15 Å or more of each crystal, k-points that span 38 Å or more, a Gaussian smearing of 0.1 eV and no search for lower electronic states. Each crystal's potential comes from a bulk run of its own. The plane waves fade out smoothly around 450 eV in r²SCAN, 390 eV in PBEsol and 570 eV in LAK. The conductance per area, G, is averaged over the electrons' energies at 300 K, with the atoms at rest, and is summed over 414 inequivalent k-points in r²SCAN, which the program refined. With G₁ and G₂ the perfect crystals' ballistic conductances, the specific resistance is 1/G − (1/G₁ + 1/G₂)/2, a formula that takes the arriving electrons' directions to be randomised. 1 fΩ m² is 10⁻¹⁵ Ω m². Those sizes and methods are of the cell with 1.21 guests per nm². The clean boundary has the same cutoffs, in its own repeat.", "structure_found_by": "The clean boundary is flat, ordered and at 0 K. 14,672 trials on interatomic potentials, ranked by the learned potential PET-MAD, proposed its forms, at the crystal's own composition. r²SCAN relaxed the best in a periodic bicrystal, whose boundaries are about 12 Å apart, and this is the lowest that ended soundly, or the simplest that ties with it. It was then set between two perfect crystals at r²SCAN's lattice, which were held at the offset of that bicrystal's grains, and r²SCAN relaxed the 18 Å between them again, in a slab with about 7 Å or more of each. At 1.21 guests per nm², a learned potential proposed the guest's sites, r²SCAN relaxed 8 of them, and the lowest sound one was taken. Every cell was relaxed as a bicrystal with guests at one of its two boundaries, whose grains could part and slide, and then between perfect crystals as the clean one was. The guests are an ordered array, and not a random one. The dilute guest had no moment over 0.1 μB, so no cell has spin.", "tests": "On 15 ordered grain boundaries in 11 conductors, 25 Å of each crystal in the slab changed the resistance by at most 0.5%. Relaxing a region about 10 Å thicker around each of those boundaries changed its resistance by at most 2%. As a second code, SIESTA with TBtrans repeated 200 of our smaller ordered boundaries in PBEsol, on the same structures and by the same formula. Of those, 95 had a guest, and 183 were drawn at random. It gave no result on 2 more. Our DFT code's whole resistance differed from SIESTA's by a median 1.3%, and by at most 20%. In seven null tests, in which the guest was the host's own atom in a shaken supercell, the resistance came within 1.5% of the clean boundary's, and our margin for a real change is twice that. Without the refined run, what the guests add in the main method moved by a median 0.2% of the clean boundary's resistance, and by at most 3%, in 51 cells of 19 cases. A null test at copper's coherent twin was then 3.6% off, so without that run the margin is 7% at a boundary that reflects under a tenth.", "lab_check": "We found no usable measurement of what a known amount of an impurity adds to a boundary's resistance. On elemental metals' clean boundaries this method missed its lab check, as in earlier studies, since real polycrystals resisted up to several times as much.", "doubts": ["Some of these results are doubtful; see the notes after them."], "the_dilute_site": {"about": "In r²SCAN, PBEsol and RPBE, on r²SCAN's structures, scaled to each method's lattice, at a fixed length and at 0 K. A negative energy favours the boundary over the guest's lowest such site in the bulk. In 20 tests, twice the area moved such an energy by about 0.04 eV on average (3 to 6% of the mean size), and by 0.2 eV at most. The lab check above isn't of these energies.", "sort": "in place of Cu", "distance_from_the_boundary's_plane_A": 0.49}, "by_coverage": [{"guests_per_nm2": 1.21, "guests'_spacing_along_their_rows_and_between_those_A": [9.8, 8.5], "doubts": ["Some of these results are doubtful; see the notes after them."], "results": {"r²SCAN": {"specific_resistance_fOhm_m2": 0.795, "conductance_per_fOhm_m2": 0.5556, "perfect_crystal's_ballistic_conductance_per_fOhm_m2": 0.995, "percent_of_channels_reflected": 44.1, "program's_estimate_of_the_k_sum's_error_in_the_conductance_percent": 0.9}, "PBEsol": {"specific_resistance_fOhm_m2": 0.71, "conductance_per_fOhm_m2": 0.5944, "perfect_crystal's_ballistic_conductance_per_fOhm_m2": 1.03, "percent_of_channels_reflected": 42.2, "program's_estimate_of_the_k_sum's_error_in_the_conductance_percent": 0.8}, "LAK": {"specific_resistance_fOhm_m2": 0.824, "conductance_per_fOhm_m2": 0.5404, "perfect_crystal's_ballistic_conductance_per_fOhm_m2": 0.974, "percent_of_channels_reflected": 44.5, "program's_estimate_of_the_k_sum's_error_in_the_conductance_percent": 0.9}}, "clean_boundary's_specific_resistance_fOhm_m2": {"r²SCAN": 0.588, "PBEsol": 0.516, "LAK": 0.612}, "added_resistance_fOhm_m2": {"r²SCAN": 0.207, "PBEsol": 0.194, "LAK": 0.212}, "added_as_percent_of_the_clean": {"r²SCAN": 35, "PBEsol": 38, "LAK": 35}, "agreement": "All 3 methods with a value have it raise the resistance, by 35% to 38%.", "in_r²SCAN": {"guest's_neighbours_within_1.25_times_its_shortest_bonds_A": {"Al": [2.27, 2.27, 2.82]}, "widening_over_the_clean_boundary_A": 0.12, "grains'_slide_from_the_start_A": 0.03, "largest_change_in_a_distance_under_3.5_A_from_the_start_A": 0.21, "guest's_Bader_charge_e": "left out, as the program doubted its basins"}, "notes_on_the_results": {"doubts": ["In r²SCAN and PBEsol and LAK this cell or the clean one lacks the second, refined self-consistent run, so their difference is less sure.", "In the transmission's longer slab r²SCAN leaves a force of 0.10 eV/Å on a relaxed atom."]}}], "the_boundary": {"about": "In r²SCAN, for the clean boundary in the periodic bicrystal. A bond joins unlike atoms within 3.2 Å. An atom is disturbed if its neighbours lie, as a root mean square, over a tenth of the shortest bond from their places in either grain. So small an energy is sensitive to the k-points. ", "lattice_constants_A": [6.001, 6.001, 4.8], "energy_J_m2": 0.232, "excess_volume_A3_per_A2": 0.06, "repeat's_area_A2": 82.8, "the_boundary's_plane_is": "no mirror or glide plane", "disturbed_atoms_per_nm2": 41.1, "net_bonds_missing_per_nm2": -7.3, "shortest_distances_A": {"bicrystal": {"Al–Al": 2.61, "Al–Cu": 2.39, "Cu–Cu": 2.39}, "bulk": {"Al–Al": 2.7, "Al–Cu": 2.56, "Cu–Cu": 2.4}}}, "structure_at_1.21_guests_per_nm2": {"guest's_place_among_the_atoms_between_counted_from_0": 54, "repeat_in_the_plane_A": [[8.4873, 4.8752, 0.0], [0.0, 9.7504, 0.0]], "lower_crystal": {"fills_the_heights_below_A": 3.459, "vectors_A": [[0.0, 4.8752, 0.0], [-8.4873, 0.0, 0.0], [4.2436, -1.1814, 2.089]], "atoms_A": [["Cu", 3.232, 9.709, 5.881], ["Cu", 3.232, 8.528, 7.97], ["Al", 1.11, 13.323, 6.546], ["Al", 5.354, 9.789, 7.304], ["Al", 4.002, 12.147, 5.881], ["Al", 2.462, 10.965, 7.97]]}, "atoms_between_A": [["Cu", 3.228, 6.021, 3.781], ["Al", 2.463, 8.459, 3.776], ["Cu", 3.233, 10.895, 3.783], ["Al", 2.461, 3.578, 3.776], ["Cu", 7.475, 6.023, 3.785], ["Al", 8.246, 8.46, 3.777], ["Cu", 7.476, 10.898, 3.785], ["Al", 8.244, 13.337, 3.78], ["Al", 5.361, 9.641, 4.458], ["Al", 5.35, 4.763, 4.444], ["Al", 1.112, 1.232, 5.209], ["Al", 1.116, 6.106, 5.207], ["Cu", 7.466, 4.855, 5.876], ["Al", 6.713, 7.294, 5.874], ["Cu", 7.487, 9.727, 5.877], ["Al", 6.708, 12.167, 5.878], ["Cu", 3.244, 9.73, 5.877], ["Al", 4.003, 2.403, 5.862], ["Cu", 3.232, 4.835, 5.866], ["Al", 4.002, 7.286, 5.851], ["Al", 1.108, 8.467, 6.451], ["Al", 1.115, 3.574, 6.509], ["Al", 5.35, 4.938, 7.283], ["Al", 5.374, 9.82, 7.299], ["Al", 8.277, 11.029, 7.925], ["Al", 2.465, 6.127, 7.922], ["Cu", 3.263, 8.522, 7.95], ["Cu", 3.239, 3.617, 7.954], ["Cu", 7.5, 8.518, 7.961], ["Al", 8.251, 6.121, 7.968], ["Cu", 7.456, 13.432, 7.979], ["Al", 2.479, 10.965, 7.975], ["Al", 5.371, 7.288, 8.576], ["Al", 5.382, 12.147, 8.636], ["Al", 1.13, 8.637, 9.169], ["Al", 1.146, 3.668, 9.295], ["Al", 4.069, 4.936, 9.832], ["Al", 6.806, 9.858, 9.897], ["Al", 4.011, 9.697, 10.065], ["Al", 6.776, 4.931, 10.095], ["Cu", 3.286, 2.374, 10.115], ["Cu", 3.191, 7.342, 10.131], ["Cu", 7.512, 12.27, 10.206], ["Cu", 7.44, 7.366, 10.214], ["Al", 1.104, 6.075, 10.479], ["Al", 1.122, 1.271, 10.608], ["Al", 5.291, 6.883, 11.324], ["Al", 5.39, 11.697, 11.385], ["Al", 0.649, 8.649, 11.738], ["Al", 0.173, 3.836, 11.881], ["Cu", 6.177, 9.193, 12.144], ["Cu", 6.81, 13.536, 12.359], ["Al", 3.214, 8.164, 12.497], ["Al", 3.031, 2.006, 12.556], ["Cl", 3.246, 4.813, 12.636], ["Al", 7.531, 6.19, 12.832], ["Al", 7.625, 11.134, 12.94], ["Cu", 5.311, 7.451, 13.752], ["Al", 5.199, 5.005, 13.786], ["Cu", 5.32, 12.201, 13.823], ["Cu", 0.977, 2.49, 13.826], ["Cu", 1.109, 7.487, 13.854], ["Al", 1.427, 5.049, 13.972], ["Al", 4.582, 9.892, 14.024], ["Al", 1.805, 9.909, 14.093], ["Al", 7.358, 8.704, 14.546], ["Al", 7.454, 13.498, 14.738], ["Al", 3.198, 7.366, 15.285], ["Al", 3.144, 2.467, 15.337], ["Cu", 5.227, 3.757, 15.954], ["Cu", 1.013, 3.733, 15.976], ["Al", 0.207, 1.323, 16.033], ["Cu", 5.3, 8.599, 16.009], ["Al", 6.022, 6.212, 16.027], ["Al", 6.031, 11.083, 16.028], ["Cu", 1.038, 8.603, 16.047], ["Al", 0.207, 6.229, 16.074], ["Al", 3.128, 5.049, 16.633], ["Al", 3.157, 9.886, 16.678], ["Al", 7.388, 8.53, 17.448], ["Al", 7.368, 13.412, 17.498], ["Cu", 1.014, 4.92, 18.086], ["Al", 1.781, 2.489, 18.089], ["Al", 4.483, 12.239, 18.077], ["Cu", 1.022, 9.802, 18.109], ["Al", 4.498, 7.358, 18.079], ["Al", 1.805, 7.354, 18.108], ["Cu", 5.252, 4.915, 18.087], ["Cu", 5.258, 9.8, 18.098], ["Al", 7.38, 6.183, 18.765], ["Al", 7.381, 11.051, 18.764], ["Al", 3.14, 9.717, 19.525], ["Al", 3.132, 4.841, 19.494], ["Cu", 5.257, 10.972, 20.181], ["Al", 6.034, 8.531, 20.185], ["Cu", 5.254, 6.096, 20.176], ["Al", 6.024, 3.659, 20.186], ["Cu", 1.017, 1.223, 20.186], ["Al", 0.243, 8.532, 20.194], ["Cu", 1.014, 6.094, 20.183], ["Al", 0.248, 3.659, 20.186], ["Al", 3.134, 7.34, 20.871], ["Al", 3.136, 2.474, 20.867]], "upper_crystal": {"fills_the_heights_above_A": 21.223, "vectors_A": [[0.0, -4.8752, 0.0], [8.4873, 0.0, 0.0], [-4.2436, 1.1814, 2.089]], "atoms_A": [["Cu", 5.257, 9.783, 18.09], ["Cu", 5.257, 10.964, 20.179], ["Al", 7.379, 6.169, 18.755], ["Al", 3.136, 9.703, 19.513], ["Al", 4.487, 7.345, 18.09], ["Al", 6.028, 8.526, 20.179]]}}, "notes_on_the_results": {"doubts": ["Its disturbed atoms lie in separate layers, or spread over more than 9 Å, so it may include a fault beside the named boundary, and its values are those of the whole.", "Few or none of the search's random starts led straight to this form, so a lower one may well exist."]}, "run_times": ["r²SCAN relaxation between two leads, in our DFT code (179 atoms): 13 s on one H200.", "r²SCAN relaxation of a bicrystal and its third vector, in our DFT code, 2 runs (138 atoms): 86 to 104 s each on 32 vCPUs (AMD EPYC, Intel Xeon).", "r²SCAN relaxation between two leads, in our DFT code (179 atoms): 262 s on 32 vCPUs (AMD EPYC 9755).", "r²SCAN transmission in our DFT code, 2 runs (275 atoms): 5,646 to 11,443 s each on 32 vCPUs (AMD EPYC, Intel Xeon).", "PBEsol transmission in our DFT code (275 atoms): 5,008 s on 32 vCPUs (AMD EPYC).", "LAK transmission in our DFT code (275 atoms): 14,803 s on 32 vCPUs (AMD EPYC).", "PBEsol transmission in our DFT code (275 atoms): 302 s on one H100.", "LAK transmission in our DFT code (275 atoms): 427 s on one H100."]}